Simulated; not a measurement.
{"formula": "Mo2NiP3", "space_group": "C2/m", "property": "relaxed structure and formation energy", "method": {"name": "r²SCAN", "program": "dft", "known_error": "On compounds other than oxides and halides in our tests, it missed measured formation enthalpies by 0.06 eV per atom and volumes by 1.6% on average. Its competing phases and elements may have used any of our builds. Put on one zero, their energies agreed within 0.13 meV per atom in nine of ten, but about one magnetic run in fifty ended in another state."}, "notes": ["A learned potential took the relaxation's first steps, and DFT finished it. No distortion of lower symmetry was looked for, except any that an order of spins or orbitals brings, so the crystal may be unstable against one.", "The hull is built from a list of measured and predicted phases of these elements, in the same method. Most of those were relaxed by a learned potential and then loosely by DFT, which in a few left the potential's cell as it was.", "In our tests the cohesive energies of 22 transition metals missed by 0.4 eV per atom on average, and a compound carries its elements' errors in proportion.", "The states at the Fermi level are averaged over about 0.1 eV.", "A label such as Mo1 counts that element's sites, in the structure's order.", "The formation energy is relative to bcc Mo, ferromagnetic fcc Ni and black P (measured enthalpies usually start from red P or else from white P, which lies higher).", "Our list of phases has no other structure of this formula, so none was compared."], "structure": {"cell": {"a": 12.622, "b": 3.261, "c": 8.465, "beta": 105.25}, "sites": [["Mo", "4i", 0.1741, 0, 0.8717], ["Mo", "4i", 0.3238, 0, 0.6324], ["Ni", "2a", 0, 0, 0], ["Ni", "2d", 0, 0.5, 0.5], ["P", "4i", 0.0196, 0, 0.3085], ["P", "4i", 0.3173, 0, 0.3469], ["P", "4i", 0.3734, 0, 0.9398]], "relaxed_in": "r²SCAN", "before_relaxation": {"source": "a calculated one from the Alexandria database", "space_group": "C2/m", "cell": {"a": 12.699, "b": 3.252, "c": 8.524, "beta": 105.03}, "sites": [["Mo", "4i", 0.1738, 0, 0.8718], ["Mo", "4i", 0.324, 0, 0.6327], ["Ni", "2a", 0, 0, 0], ["Ni", "2d", 0, 0.5, 0.5], ["P", "4i", 0.0193, 0, 0.3054], ["P", "4i", 0.3184, 0, 0.3471], ["P", "4i", 0.3727, 0, 0.9371]]}}, "values": {"formation_energy_eV_per_atom": -0.581, "energy_above_hull_meV_per_atom": 74, "cohesive_energy_eV_per_atom": 4.93, "band_gap_eV": 0.0, "states_at_fermi_level_per_eV_per_atom": 0.46, "unenhanced_sommerfeld_coefficient_mJ_per_K2_per_mol_of_atoms": 1.08, "density_g_per_cm3": 6.79, "volume_Å3_per_atom": 14.01, "magnetic_order": "none", "dimensions_of_bonding": 3, "is_polar": false, "nearest_neighbours_Å": {"Ni–P": 2.25, "Mo–P": 2.4}, "neighbours": {"Mo1 and Mo2": "6 P at 2.40 to 2.52 Å, 1 Ni at 2.69 to 2.74 Å and 5 Mo at 2.98 to 3.26 Å [MoP₆ octahedron, angles 77 to 105°]", "Ni1": "6 P (4 at 2.25 and 2 at 2.56 Å) and 2 Mo at 2.69 Å [NiP₆ octahedron, uneven bonds, angles 84 to 96°]", "Ni2": "6 P (2 at 2.33 and 4 at 2.36 Å) and 2 Mo at 2.74 Å [NiP₆ octahedron, angles 83 to 97°]", "P1": "3 Ni (2 at 2.36 and 1 at 2.56 Å) and 3 Mo (2 at 2.51 and 1 at 2.52 Å)", "P2": "1 Ni at 2.33 Å and 5 Mo (1 at 2.40, 2 at 2.45 and 2 at 2.49 Å)", "P3": "2 Ni at 2.25 Å and 4 Mo (1 at 2.43, 2 at 2.46 and 1 at 2.51 Å)"}, "shortest_distances_of_other_pairs_Å": {"Ni–Ni": 3.26}, "lowest_mixture_of_other_formulas": [{"formula": "MoNiP2", "space_group": "P6_3/mmc", "share_of_atoms": 0.667, "formation_energy_eV_per_atom": -0.628, "structure_is_from": "the Materials Project"}, {"formula": "MoP", "space_group": "P-6m2", "share_of_atoms": 0.333, "formation_energy_eV_per_atom": -0.709, "structure_is_from": "the Materials Project"}], "energy_above_that_mixture_meV_per_atom": 74}, "notes_on_the_results": {"notes": ["Through its 6 P, each Mo shares faces with 1 Mo and 1 Ni, edges with 4 Mo and 2 Ni, and corners with 8 Mo (Mo–P–Mo 129 to 139°) and 4 Ni. Through its 6 P, each Ni shares faces with 2 Mo, edges with 4 Mo and 2 Ni, and corners with 8 Mo and 4 Ni (Ni–P–Ni 135°).", "No lower state came from starting with parallel or opposed spins."]}, "run_times": {"relaxation_and_ground_state": ["The learned potential PET-OMat, first guess at the structure, which DFT may not use (12 atoms): 10 s on 4 vCPUs (AMD EPYC).", "r²SCAN single point, 5 runs (12 atoms): from 11 s (288 k-points, light settings) to 16 s (240 k-points, light settings) on 4 vCPUs (AMD EPYC), summing to 67 s.", "r²SCAN single point, 8 runs: from 8 s (12 atoms, 225 k-points, spin-polarised, light settings) to 31 s (24 atoms, 144 k-points, spin-polarised, light settings) on 16 vCPUs (AMD EPYC), summing to 2.3 min.", "r²SCAN relaxation (12 atoms, 240 k-points, 5 steps): 12 s on 16 vCPUs (AMD EPYC).", "r²SCAN single point with band energies (12 atoms, 288 k-points, bands at 389 k-points): 17 s on 16 vCPUs (AMD EPYC).", "Together these used 50 vCPU-minutes."]}}